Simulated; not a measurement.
{"formula": "GdMoO4Cl", "space_group": "C2/m", "property": "Mössbauer parameters", "of": {"nucleus": "155Gd"}, "method": {"name": "r²SCAN", "program": "dft", "known_error": "In our tests its isomer shifts missed 17 measured ones by 0.02 mm/s on average, of a range of 0.7."}, "notes": ["The parameters are for atoms at rest. Velocities are for the γ ray of 86.5 keV. The coupling is eQVzz, for the ground level's tabulated quadrupole moment Q of +1270 mb (Stone, IAEA, INDC(NDS)-0833, 2021).", "The isomer shift is against a source in SmPd₃, from the density at the nucleus by a straight line that is fitted to the measured shifts of 17 sites. Thirteen of those sites are in closely related silicides, and none is in an oxide. In our tests on three metals, Vzz was 0.4 to 1.6 times the measured one.", "Spin–orbit coupling is left out, which can move the gradients at and beside Gd. In our tests it moved some heavy elements' by next to nothing, and Bi's in Bi₂Se₃ by over half.", "The gradients are those of the magnetic state, whose order, uneven filling of the orbitals or slight distortion can give a site a gradient or an asymmetry that the structure's symmetry forbids.", "The remaining notes are on the crystal's structure and ground state.", "In a wide-gap oxide of Ti, V, Nb, Ta, Mo or W, the gap in r²SCAN is typically 0 to 15% below the measured edge of absorption, by our tests.", "r²SCAN can choose the wrong magnetic order, or give one to a crystal that really has none."], "caution": "The crystal's structure or ground state is in some doubt; see the notes after the results.", "values": {"sites": {"Gd": {"isomer_shift_mm_per_s": 0.59, "quadrupole_coupling_mm_per_s": 2.94, "Vzz_1e21_V_per_m2": 6.67, "asymmetry": 0.45, "Vzz_axis": "at 80° to its shortest bond (to O)"}}}, "structure": {"cell": {"a": 10.321, "b": 7.327, "c": 6.891, "beta": 107.05}, "sites": [["Gd", "4i", 0.2225, 0, 0.113], ["Mo", "4i", 0.3627, 0, 0.7324], ["O", "4i", 0.2951, 0, 0.4693], ["O", "4i", 0.4602, 0, 0.203], ["O", "8j", 0.1978, 0.3124, 0.1526], ["Cl", "4i", 0.0105, 0, 0.7632]], "relaxed_in": "r²SCAN", "starting_structure": "a calculated one from the Materials Project"}, "ground_state": {"method": "r²SCAN", "program": "dft", "energy_above_hull_meV_per_atom": 0, "magnetic_order": "antiferromagnetic", "kind_of_order_is_decided_in_this_method": false}, "notes_on_the_results": {"notes": ["No hyperfine field is given, since in our tests at Eu and Gd its contact part was 3 to 8 times the whole measured field.", "The remaining notes are on the crystal's structure and ground state.", "The magnetic order is undecided, since the lowest states are too close to rank with confidence.", "The gap depends on the order: in r²SCAN and on the same k-points, another state, with a net moment of 7.0 μB per formula unit, has a gap that is 0.07 eV narrower."]}, "run_times": {"this_property": ["r²SCAN single point with electric field gradients (14 atoms, 180 k-points, spin-polarised): 49 s on 16 vCPUs (AMD EPYC)."]}}